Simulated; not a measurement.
{"formula": "C15H13FO2", "space_group": "P-1", "property": "refractive index and optical absorption", "method": {"name": "r²SCAN+rVV10 by independent particles, moved to HSE06's gap, without excitons, local fields, phonons or spin–orbit coupling", "program": "dft", "known_error": "In our tests on three crystals of molecules or rare-gas atoms the refractive index was 6 to 9% too high, partly because their relaxed cells are denser than the measured ones."}, "notes": ["Local fields, which are strong in a molecule or a molecular ion, would lower the index most along its bonds, and can halve the birefringence, though they hardly changed a carbonate's.", "The onsets rest on HSE06's gap, which is too narrow in such crystals, and leave out excitons, which lower a real edge and so take back much of that error, or reverse it. In our two tests, that gap lay 0.3 and 0.4 eV above the measured edge of absorption.", "Coordinates of k are in the reciprocal axes of the conventional cell.", "The remaining notes are on the crystal's structure and ground state.", "In a crystal of molecules, the gap in r²SCAN+rVV10 was typically 35 to 45% narrower than by G₀W₀ in our tests."], "values": {"refractive_index_at_long_wavelengths": 1.77, "electronic_permittivity": 3.14, "refractive_index_at_589_nm": 1.81, "refractive_index_at_589_nm_by_polarisation": {"at 51° from c": 1.61, "at 28° from b": 1.88, "at 41° from a": 1.93}, "birefringence_at_long_wavelengths": 0.293, "birefringence_at_589_nm": 0.324, "abbe_number": 24, "onset_of_direct_absorption_at_1_per_μm_eV": 4.31, "onset_above_band_gap_eV": 0.1, "onset_of_direct_absorption_at_10_per_μm_eV": 4.71, "direct_absorption_at_589_nm_per_μm": 0, "efficiency_of_an_ideal_solar_cell_0.5_μm_thick_by_direct_absorption_percent": 0.0}, "structure": {"cell": {"a": 5.566, "b": 9.446, "c": 10.866, "alpha": 91.41, "beta": 105.07, "gamma": 93.07}, "sites": [["C", "2i", 0.0166, 0.3196, 0.3157], ["C", "2i", 0.059, 0.4526, 0.2707], ["C", "2i", 0.0796, 0.4349, 0.7093], ["C", "2i", 0.164, 0.7006, 0.6168], ["C", "2i", 0.2022, 0.9749, 0.6434], ["C", "2i", 0.2249, 0.8393, 0.5682], ["C", "2i", 0.2289, 0.1132, 0.9266], ["C", "2i", 0.2604, 0.4546, 0.6426], ["C", "2i", 0.2486, 0.2269, 0.013], ["C", "2i", 0.3006, 0.5864, 0.5958], ["C", "2i", 0.3764, 0.6845, 0.0373], ["C", "2i", 0.3917, 0.9707, 0.774], ["C", "2i", 0.4075, 0.0999, 0.8587], ["C", "2i", 0.3979, 0.7968, 0.1253], ["C", "2i", 0.4489, 0.327, 0.033], ["H", "2i", 0.0468, 0.331, 0.7441], ["H", "2i", 0.0157, 0.9757, 0.6591], ["H", "2i", 0.1292, 0.2333, 0.3017], ["H", "2i", 0.0764, 0.0328, 0.9135], ["H", "2i", 0.1116, 0.2348, 0.0674], ["H", "2i", 0.2036, 0.4692, 0.2213], ["H", "2i", 0.2206, 0.6062, 0.022], ["H", "2i", 0.2614, 0.8067, 0.1796], ["H", "2i", 0.3662, 0.3658, 0.627], ["H", "2i", 0.3502, 0.8763, 0.8228], ["H", "2i", 0.3971, 0.0931, 0.5561], ["H", "2i", 0.4399, 0.6044, 0.5435], ["H", "2i", 0.4726, 0.4127, 0.104], ["O", "2i", 0.2398, 0.0971, 0.5797], ["O", "2i", 0.3165, 0.8466, 0.4778], ["F", "2i", 0.3742, 0.0463, 0.2503]], "relaxed_in": "r²SCAN+rVV10", "starting_structure": "a measured one from the Crystallography Open Database"}, "ground_state": {"method": "r²SCAN+rVV10", "program": "dft", "energy_above_hull_meV_per_atom": 204, "magnetic_order": "none"}, "notes_on_the_results": {"notes": ["Every transition is moved up by 0.92 eV, which makes the least direct gap 4.24 eV, as in HSE06. The band gap in HSE06 is 4.20 eV, and without phonons nothing is absorbed between the two.", "The transition across r²SCAN+rVV10's least direct gap, at the zone-boundary point k = (0.5, 0, 0), is forbidden or nearly so: its Kane energy 2|p|²/m is under 0.01 eV. The first transition at that point whose mean Kane energy is 1 eV or more lies 0.73 eV higher.", "Some polarisation reaches 1 per μm at 4.26 eV, and at 4.47 eV all of them do, a spread of 0.21 eV. The first polarisation lies at 4° from b and the last at 24° from a, 84° apart.", "Up to 11 eV, the mean ε₂, smoothed by 0.1 eV, has peaks of 2.4 at 4.9 eV, 6.1 at 6.3 eV and 1.2 at 7.5 eV.", "The remaining notes are on the crystal's structure and ground state.", "Its volume ends 8% smaller than in the measured structure from which it began. The calculation leaves out thermal and zero-point expansion."]}, "run_times": {"this_property": ["HSE06 single point with band energies (62 atoms, 12 k-points, bands at 6 k-points): 31 s on 16 vCPUs (AMD EPYC).", "r²SCAN+rVV10 single point with independent-particle optics (62 atoms, 40 k-points, 232 bands, k·p interpolation between the k-points): 60 s on 16 vCPUs (Intel Xeon).", "r²SCAN+rVV10 single point with independent-particle optics (62 atoms, 40 k-points, 1 k-point for the optics, 84 empty bands): 36 s on 16 vCPUs (Intel Xeon).", "Together these used 34 vCPU-minutes."]}}